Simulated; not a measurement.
{"material": "amorphous SiO₂/largely crystalline HfO₂ with an oxide layer of 50% Ag and 50% Mg", "family": "dipole layers between amorphous silica and largely crystalline hafnia", "design": {"dopant": "Mg", "codopant": "Ag", "share": 50}, "added_cations_1e14_per_cm2": {"Ag": 3.63, "Mg": 3.63}, "method": "Learned potentials made this structure. NEP89 quenched the two films, and PET-MAD relaxed them, and then, with every mass set to 25 u, melted the middle of the stack at 5000 K, held it at 3200 K for 4.5 ps, cooled it to 1400 K in 9 ps and then to 100 K, and relaxed it. r²SCAN at 500 eV (PAW, Γ point, dipole correction) then relaxed it for up to 12 steps, towards 0.12 eV/Å. Atoms tagged 0 stayed where the potentials put them, and those tagged 2 moved as one body. The undoped stacks' and crystalline oxides' values were calculated beforehand in the DFT code, with the same PAW files. A threshold shift is the vacuum step of a blank, which is the same stack with a layer of HfO₂, less this stack's.", "check_against_measurements": "This method missed its check: for six elements, differences between mean shifts were 0.32 V off, where 0.25 was allowed and predicting no change gives 0.44. That supports a large change's direction, and not its size. The other quantities are unchecked. No measured shift was compared for Ag.", "limits": "There is no silicon channel, gate metal or fixed charge, and the layer was put at the interface by hand. The potentials have no explicit long-range electrostatics. PET-MAD's energies favour large dipoles more than r²SCAN's do, so it probably exaggerates differences between layers. The slab's free faces can set its gap. The melt's height is fixed by an assumed volume for each oxide, which the added thickness mostly repeats.", "note": "This is one small glass. Its step scatters from glass to glass by 0.6 to 1.2 V, depending on the layer, so only the mean of many is a prediction. A state's shares are as the DFT code divides it among the atoms, and another division would give other shares.", "zero_of_the_shifts": "The blank only adds HfO₂ to HfO₂, which should shift nothing, yet its vacuum step lies 0.26 ± 0.05 V from that of the stack with no layer, for an unknown cause. So the zero of these shifts is unsure by about that much, and those from the blank were mostly more negative than the measured ones.", "threshold_shift_of_all_cells_V": {"mean": -0.776, "standard_error": 0.081, "cells": 123, "mean_from_the_stack_with_no_layer": -0.506}, "r2SCAN": {"vacuum_step_hafnia_less_silica_eV": -0.29, "slab_gap_eV": 1.135, "highest_filled_state_shares": {"O": 0.54, "Si": 0.01, "Hf": 0.03, "Mg": 0.0, "Ag": 0.43}, "lowest_empty_state_shares": {"O": 0.39, "Si": 0.3, "Hf": 0.01, "Mg": 0.0, "Ag": 0.3}, "threshold_shift_V": -1.234, "largest_force_left_eV_per_angstrom": 0.109, "dopants": {"Ag": {"effective_coordination_number": 3.21, "oxygen_bond_angstrom": 2.306, "share_of_its_oxygens_on_Si": 0.67, "share_of_its_oxygens_on_Hf": 0.67}, "Mg": {"effective_coordination_number": 4.55, "oxygen_bond_angstrom": 2.015, "share_of_its_oxygens_on_Si": 0.44, "share_of_its_oxygens_on_Hf": 0.81}}, "Si_O_Si_bridges": 41, "oxygens_on_one_Si": 13, "O_O_bonds": 0}, "structure_from_the_learned_potentials": {"cell_angstrom": [10.5, 10.5, 28.0], "elements": "O Si Si O O O Si O O O O Si O Si Si O Si Si O O O Si Si O O O O O O O O O Si O O O Si Si O O O Si O O O O Si O Si O Si O O O O Si O O Si Si O O Si Si O O Si O Si O O O Hf O O Hf O O Hf O O O Hf Hf Hf O O Hf O O Hf O O Hf O O O Hf O O O O O O Hf Hf O O O O O O O O O O O Hf Hf O O O O O O Hf Hf O O Hf O O Hf Hf Hf O O O O Hf O Hf Hf Hf O O Mg Mg O Mg Ag Ag Mg Ag O O O Ag", "tags": "11011110011110101111101110110111100101000000001100000110011111001001000012212211222112212211122211111112211121121222122111212212221122222111122111111111111111", "positions_angstrom": [[1.516, 2.497, 9.382], [1.714, 7.889, 9.198], [0.545, 3.571, 8.689], [2.585, 0.594, 10.726], [0.054, 4.608, 9.826], [1.247, 0.805, 17.062], [3.667, 4.306, 13.096], [4.433, 6.752, 5.102], [5.133, 9.379, 5.598], [8.747, 9.344, 10.689], [4.866, 5.563, 9.323], [10.068, 6.066, 10.328], [7.986, 1.542, 14.13], [8.955, 9.348, 6.738], [4.394, 10.11, 13.808], [5.259, 4.156, 5.158], [9.691, 5.653, 13.467], [6.506, 2.056, 13.676], [3.023, 0.409, 14.21], [5.259, 1.968, 9.935], [4.498, 3.633, 11.842], [8.358, 6.497, 7.992], [3.616, 9.806, 10.869], [6.791, 2.51, 12.113], [9.894, 4.106, 13.894], [4.256, 7.725, 7.539], [8.697, 6.432, 9.552], [9.762, 5.954, 11.885], [6.817, 6.023, 7.916], [4.512, 5.551, 13.705], [0.552, 6.374, 14.145], [5.537, 0.746, 13.57], [5.849, 0.601, 9.293], [9.848, 2.943, 7.714], [9.446, 10.3, 7.952], [4.897, 8.992, 14.85], [4.066, 5.213, 5.536], [1.217, 1.42, 10.548], [5.896, 3.523, 7.568], [5.955, 1.586, 5.643], [10.474, 4.151, 5.425], [6.244, 3.152, 6.022], [1.408, 8.662, 7.775], [2.59, 8.597, 5.535], [10.284, 9.016, 5.813], [8.441, 7.936, 7.312], [5.786, 3.092, 10.996], [10.27, 0.808, 10.167], [6.064, 0.06, 6.256], [7.864, 3.404, 5.836], [1.165, 8.214, 6.242], [2.559, 4.74, 5.088], [1.379, 4.453, 7.591], [7.477, 0.679, 9.408], [2.715, 8.7, 10.139], [1.242, 4.994, 6.04], [0.971, 6.608, 6.071], [2.432, 6.472, 8.968], [0.962, 7.396, 15.371], [8.953, 10.452, 9.549], [5.046, 9.963, 10.132], [6.683, 4.081, 10.024], [9.262, 3.897, 6.5], [3.867, 6.323, 8.329], [0.974, 6.426, 16.652], [5.434, 0.229, 7.756], [4.122, 8.143, 5.941], [0.436, 7.405, 10.042], [6.134, 4.733, 8.629], [9.126, 5.378, 7.142], [7.634, 10.082, 6.099], [3.843, 5.244, 7.135], [1.52, 10.256, 15.38], [5.609, 7.725, 21.095], [5.607, 10.449, 20.902], [1.029, 2.74, 17.873], [9.108, 7.725, 21.094], [7.36, 5.239, 22.856], [2.198, 6.037, 18.338], [7.211, 6.517, 19.275], [9.111, 10.448, 20.902], [0.358, 2.798, 22.906], [9.108, 3.946, 22.483], [7.193, 2.576, 17.515], [3.983, 8.19, 16.485], [3.857, 5.24, 22.857], [9.106, 2.474, 21.094], [9.482, 2.434, 15.245], [3.857, 8.047, 22.909], [7.358, 2.797, 22.912], [9.231, 0.18, 18.699], [9.976, 3.714, 18.44], [7.335, 3.989, 18.945], [9.11, 9.195, 22.485], [0.359, 8.047, 22.908], [0.359, 10.49, 22.859], [8.784, 6.517, 17.214], [9.019, 5.308, 18.826], [2.415, 4.059, 18.159], [6.18, 6.114, 16.649], [5.943, 3.239, 14.603], [0.708, 3.222, 15.958], [8.13, 3.725, 16.126], [0.357, 5.24, 22.857], [2.109, 3.945, 22.483], [4.826, 4.791, 15.595], [8.186, 9.209, 18.043], [8.982, 1.463, 17.05], [7.358, 10.488, 22.859], [3.2, 10.041, 16.78], [7.351, 1.154, 19.231], [9.11, 5.199, 20.899], [4.01, 6.21, 19.28], [2.109, 10.448, 20.902], [5.609, 5.199, 20.901], [5.609, 2.474, 21.096], [0.51, 1.302, 19.322], [5.609, 3.946, 22.484], [7.358, 6.61, 21.383], [3.564, 6.105, 16.562], [0.038, 8.694, 15.742], [0.285, 6.426, 19.209], [2.109, 2.474, 21.094], [5.43, 8.675, 17.855], [3.858, 2.798, 22.909], [3.858, 1.359, 21.385], [5.686, 5.241, 18.71], [7.359, 8.047, 22.911], [2.107, 5.199, 20.9], [2.109, 9.195, 22.484], [3.84, 0.732, 19.198], [5.887, 1.111, 17.097], [0.357, 6.609, 21.382], [5.609, 9.196, 22.485], [0.357, 1.359, 21.384], [2.108, 7.726, 21.092], [3.858, 10.489, 22.86], [2.096, 4.354, 12.676], [3.977, 9.426, 12.374], [2.093, 10.094, 18.62], [2.579, 8.139, 18.166], [7.357, 1.36, 21.385], [3.858, 6.61, 21.383], [5.63, 10.48, 18.668], [8.357, 6.35, 14.013], [2.327, 8.207, 15.042], [10.097, 7.885, 17.656], [1.422, 4.477, 14.663], [0.241, 9.327, 18.74], [7.91, 5.623, 15.75], [1.281, 2.253, 12.821], [3.923, 1.815, 16.12], [7.14, 7.677, 17.644], [8.034, 7.917, 12.289], [3.313, 3.634, 14.677], [5.333, 3.742, 17.366], [0.228, 0.957, 14.332], [8.713, 0.138, 12.553]]}, "structure_after_r2SCAN": {"cell_angstrom": [10.5, 10.5, 28.0], "elements": "O Si Si O O O Si O O O O Si O Si Si O Si Si O O O Si Si O O O O O O O O O Si O O O Si Si O O O Si O O O O Si O Si O Si O O O O Si O O Si Si O O Si Si O O Si O Si O O O Hf O O Hf O O Hf O O O Hf Hf Hf O O Hf O O Hf O O Hf O O O Hf O O O O O O Hf Hf O O O O O O O O O O O Hf Hf O O O O O O Hf Hf O O Hf O O Hf Hf Hf O O O O Hf O Hf Hf Hf O O Mg Mg O Mg Ag Ag Mg Ag O O O Ag", "tags": "11011110011110101111101110110111100101000000001100000110011111001001000012212211222112212211122211111112211121121222122111212212221122222111122111111111111111", "positions_angstrom": [[1.5, 2.503, 9.426], [1.713, 7.898, 9.196], [0.545, 3.571, 8.689], [2.539, 0.614, 10.866], [0.054, 4.616, 9.789], [1.082, 0.624, 16.948], [3.646, 4.298, 12.98], [4.433, 6.752, 5.102], [5.133, 9.379, 5.598], [8.755, 9.288, 10.604], [4.863, 5.557, 9.321], [10.068, 6.068, 10.286], [8.032, 1.561, 14.031], [8.955, 9.348, 6.738], [4.447, 10.144, 13.737], [5.259, 4.156, 5.158], [9.756, 5.774, 13.389], [6.556, 2.062, 13.553], [3.079, 0.445, 14.133], [5.261, 2.01, 9.859], [4.523, 3.591, 11.784], [8.358, 6.497, 7.992], [3.602, 9.824, 10.878], [6.861, 2.492, 11.997], [9.964, 4.29, 13.995], [4.256, 7.725, 7.539], [8.696, 6.449, 9.541], [9.717, 5.844, 11.801], [6.817, 6.023, 7.916], [4.458, 5.601, 13.501], [0.619, 6.592, 13.83], [5.574, 0.771, 13.432], [5.846, 0.622, 9.28], [9.848, 2.943, 7.714], [9.446, 10.3, 7.952], [4.99, 9.049, 14.776], [4.066, 5.213, 5.536], [1.197, 1.402, 10.545], [5.896, 3.523, 7.568], [5.955, 1.586, 5.643], [10.474, 4.151, 5.425], [6.244, 3.152, 6.022], [1.408, 8.662, 7.775], [2.59, 8.597, 5.535], [10.284, 9.016, 5.813], [8.441, 7.936, 7.312], [5.819, 3.098, 10.94], [10.231, 0.835, 10.236], [6.064, 0.06, 6.256], [7.864, 3.404, 5.836], [1.165, 8.214, 6.242], [2.559, 4.74, 5.088], [1.379, 4.453, 7.591], [7.472, 0.688, 9.405], [2.687, 8.768, 10.103], [1.242, 4.994, 6.04], [0.971, 6.608, 6.071], [2.442, 6.486, 8.983], [1.072, 7.376, 15.195], [8.936, 10.451, 9.539], [5.014, 10.018, 10.128], [6.724, 4.102, 10.002], [9.262, 3.897, 6.5], [3.867, 6.323, 8.329], [1.17, 6.13, 16.23], [5.434, 0.229, 7.756], [4.122, 8.143, 5.941], [0.443, 7.406, 10.045], [6.134, 4.733, 8.629], [9.126, 5.378, 7.142], [7.634, 10.082, 6.099], [3.843, 5.244, 7.135], [1.555, 10.23, 15.247], [5.66, 7.783, 20.89], [5.659, 10.507, 20.696], [1.105, 2.688, 17.662], [9.16, 7.783, 20.888], [7.412, 5.297, 22.651], [2.261, 5.997, 18.146], [7.278, 6.575, 19.049], [9.162, 10.506, 20.697], [0.409, 2.856, 22.701], [9.16, 4.004, 22.278], [7.195, 2.616, 17.346], [4.042, 8.233, 16.365], [3.909, 5.298, 22.651], [9.158, 2.532, 20.888], [9.466, 2.489, 15.126], [3.909, 8.105, 22.703], [7.409, 2.855, 22.706], [9.299, 0.218, 18.516], [10.09, 3.788, 18.052], [7.398, 4.036, 18.75], [9.161, 9.253, 22.28], [0.41, 8.105, 22.703], [0.411, 10.548, 22.654], [8.906, 6.534, 17.03], [9.098, 5.321, 18.62], [2.479, 4.025, 17.906], [6.283, 6.195, 16.393], [5.975, 3.281, 14.424], [0.869, 2.943, 15.686], [8.134, 3.76, 15.943], [0.409, 5.298, 22.651], [2.16, 4.003, 22.278], [4.939, 4.888, 15.396], [8.378, 9.212, 17.752], [8.982, 1.522, 16.868], [7.41, 10.546, 22.653], [3.225, 10.091, 16.652], [7.391, 1.162, 19.015], [9.162, 5.257, 20.694], [4.051, 6.265, 19.075], [2.161, 10.506, 20.696], [5.66, 5.257, 20.695], [5.66, 2.532, 20.891], [0.527, 1.381, 19.133], [5.66, 4.004, 22.278], [7.409, 6.668, 21.178], [3.707, 6.15, 16.436], [0.155, 8.619, 15.71], [0.356, 6.454, 18.961], [2.16, 2.532, 20.888], [5.5, 8.727, 17.719], [3.91, 2.856, 22.704], [3.91, 1.417, 21.179], [5.748, 5.316, 18.53], [7.41, 8.105, 22.705], [2.159, 5.257, 20.695], [2.16, 9.253, 22.279], [3.84, 0.791, 19.003], [5.888, 1.165, 16.915], [0.409, 6.667, 21.177], [5.661, 9.254, 22.28], [0.408, 1.417, 21.178], [2.159, 7.784, 20.887], [3.91, 10.547, 22.654], [2.08, 4.232, 12.501], [3.994, 9.388, 12.352], [2.099, 10.05, 18.499], [2.506, 8.106, 17.902], [7.409, 1.418, 21.18], [3.909, 6.668, 21.177], [5.619, 10.552, 18.496], [8.409, 6.488, 13.893], [2.416, 8.236, 14.89], [10.082, 7.998, 17.584], [1.457, 4.591, 14.825], [0.275, 9.334, 18.784], [8.014, 5.663, 15.584], [1.316, 2.311, 12.893], [3.903, 1.898, 16.002], [7.223, 7.738, 17.411], [8.07, 7.957, 12.206], [3.33, 3.722, 14.576], [5.387, 3.83, 17.171], [0.261, 0.854, 14.023], [8.983, 0.032, 12.595]]}, "run_times": ["melt and quench of 2 cells with the learned potential PET-MAD, 64 runs (158 atoms): 2,712 to 5,168 s each on 4 vCPUs (AMD EPYC, Intel Xeon).", "r²SCAN relaxation, 124 runs (158 atoms): 103 to 993 s each on 16 vCPUs (AMD EPYC, Intel Xeon).", "HSE06 single point, 3 runs (158 atoms): 887 to 1,082 s each on 16 vCPUs (Intel Xeon)."]}